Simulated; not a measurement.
{"formula": "Sn4SbSe3", "space_group": "I4/mmm", "property": "orbital make-up of the electronic states", "method": {"name": "r²SCAN+rVV10, with Löwdin's projections of the states", "program": "our DFT code", "known_error": "In our tests on 61 crystals, our DFT code and VASP agreed within 0.05 eV on a centre and 1 point on a share nine times in ten, but another choice of orbitals often changes a share by 10 to 60% of itself, and typically moves a centre by 0.1 eV, or by 0.3 for an early metal's d and 0.7 for a metal's p."}, "notes": ["Our DFT code projects the states on free atoms' orbitals, made orthogonal by Löwdin's method, and our own script averages over energy, so counts and shares are approximate.", "A shell's centre is the mean energy of the middle 80% of its filled states, over all its element's atoms, and its marks are the means around their 10% and 90% points. Its count includes its share of the bonds, so a formally empty shell has one too.", "Energies are from the Fermi level, and states are counted down to −17 eV. A shell may have gaps between its marks, so its centre is a mean and needn't be a level. Weight in a distant band can pull a mark far out, and the centre too.", "Densities of states are of both spins, and are converged to about 5%, except beside narrow peaks and in dips. Those at the Fermi level are averaged over about 0.1 eV, so beside a steep edge they take in its tail.", "The rest of the states lies in shells that aren't named, such as most elements' outer s, or in no orbital, as between the atoms.", "These states are calculated without spin–orbit coupling, which would split Sb 5p, Se 4p and Sn 5p."], "values": {"filled_shells": {"Sn 5s": {"electrons_per_atom": 1.8, "centre_eV": -6.42, "lower_mark_eV": -9.6, "upper_mark_eV": -1.2}, "Sn 5p": {"electrons_per_atom": 1.9, "centre_eV": null, "lower_mark_eV": null, "upper_mark_eV": -1.1}, "Sb 5s": {"electrons_per_atom": 1.6, "centre_eV": -9.54, "lower_mark_eV": -10.7, "upper_mark_eV": -4.6}, "Sb 5p": {"electrons_per_atom": 3.4, "centre_eV": -3.27, "lower_mark_eV": -7.7, "upper_mark_eV": -0.6}, "Se 4p": {"electrons_per_atom": 4.5, "centre_eV": -3.45, "lower_mark_eV": -6.7, "upper_mark_eV": -1.4}}, "states_at_the_fermi_level_per_eV_per_atom": 0.31, "mean_states_per_eV_per_atom_in_ranges_from_the_fermi_level": {"−1.5 to 0 eV": 0.37, "−0.3 to 0 eV": 0.32, "0 to 0.3 eV": 0.31, "0 to 1.5 eV": 0.32}, "shares_at_the_fermi_level_percent": {"Sn 5p": 30, "Sb 5p": 25, "Sn 5s": 20, "Se 4p": 17, "Sb 5s": 2, "the rest": 5}, "states_at_the_fermi_level_per_eV_per_atom_of_its_element": {"Sn 5s": 0.13, "Sn 5p": 0.19, "Sb 5s": 0.057, "Sb 5p": 0.63, "Se 4p": 0.14}}, "structure": {"cell": {"a": 5.992, "c": 12.119}, "sites": [["Sn", "4c", 0, 0.5, 0], ["Sn", "4e", 0, 0, 0.2523], ["Sb", "2a", 0, 0, 0], ["Se", "2b", 0, 0, 0.5], ["Se", "4d", 0, 0.5, 0.25]], "relaxed_in": "r²SCAN+rVV10", "starting_structure": "a calculated one from the Alexandria database"}, "ground_state": {"method": "r²SCAN+rVV10", "program": "our DFT code", "energy_above_hull_meV_per_atom": 60, "magnetic_order": "none"}, "notes_on_the_results": {"notes": ["Part of Sn 5p lies far down, among the s bands, which pull its lower mark down to −11.9 eV, and can pull its centre too, which comes out at −4.18 eV, so neither is given as a value.", "Within 1.5 eV of the Fermi level the density of states, per eV and atom and averaged over about 0.1 eV, is highest (0.66) at +1.45 eV. Within 1.5 eV of the Fermi level it is lowest (0.11) at +0.55 eV."]}, "run_times": {"this_property": ["Our DFT code, r²SCAN+rVV10 single point with density of states (8 atoms, 7×7×7 k-mesh, 12×12×12 k-mesh for the density of states): 15 s on 16 vCPUs (AMD EPYC)."]}}